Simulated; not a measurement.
{"formula": "NaCrSe2", "space_group": "R-3m", "property": "band gap", "method": {"name": "HSE06, without phonons or spin–orbit coupling", "program": "dft", "known_error": "In our tests on 44 magnetic insulators of 3d metals, HSE06 missed the measured gap, mostly an edge of absorption, by 0.7 eV on average, and was usually too wide."}, "notes": ["The least direct gap is taken within one spin.", "HSE06's band edges were sought on its k-mesh, at points where the ground state's bands lie at or near their edges, and where its own levels pointed to a narrower gap. So a place that symmetry doesn't fix is usually taken from those bands, and is only rough.", "HSE06 can open a false gap in a magnetic chalcogenide, pnictide or intermetallic compound of V, Cr, Fe, Co or Ni that is really a metal, or make a real gap far too wide: in one of our tests three times the measured one.", "Coordinates of k are in the reciprocal axes of the conventional cell.", "The remaining notes are on the crystal's structure and ground state.", "r²SCAN can choose the wrong magnetic order, or give one to a crystal that really has none."], "caution": "The crystal's structure or ground state is in some doubt; see the notes after the results.", "values": {"band_gap_eV": 1.43, "gap_type": "indirect", "valence_top_at": "Γ", "conduction_bottom_at": "near k = (0.25, 0, 1)", "least_direct_gap_eV": 2.07, "least_direct_gap_at": "near k = (0.21, 0, 0.83)"}, "structure": {"cell": {"a": 3.762, "c": 20.287}, "sites": [["Na", "3a", 0, 0, 0], ["Cr", "3b", 0, 0, 0.5], ["Se", "6c", 0, 0, 0.2342]], "relaxed_in": "r²SCAN", "starting_structure": "a measured one from the Crystallography Open Database"}, "ground_state": {"method": "r²SCAN", "program": "dft", "energy_above_hull_meV_per_atom": 0, "band_gap_eV": 1.08, "magnetic_order": "ferromagnetic", "kind_of_order_is_decided_in_this_method": false}, "notes_on_the_results": {"notes": ["Both edges belong to the majority spin.", "The remaining notes are on the crystal's structure and ground state.", "The magnetic order is undecided, since the lowest states are too close to rank with confidence.", "The gap depends on the order: in r²SCAN and on the same k-points, another state, with opposed spins and no net moment, has a gap that is 0.25 eV wider."]}, "run_times": {"this_property": ["HSE06 single point with band energies (4 atoms, 100 k-points, bands at 5 k-points, spin-polarised): 14 s on 16 vCPUs (AMD EPYC).", "PBEsol+U single point, 6 runs (4 atoms, 32 k-points, spin-polarised): 4 to 6 s each on 4 vCPUs (AMD EPYC), summing to 28 s.", "PBEsol+U search for the lowest filling of the orbitals (4 atoms, 32 k-points, spin-polarised, light settings): 2 s on 4 vCPUs (AMD EPYC).", "HSE06 single point with band energies (4 atoms, 100 k-points, bands at 5 k-points, spin-polarised): 41 s on 16 vCPUs (AMD EPYC).", "Together these used 17 vCPU-minutes."]}}